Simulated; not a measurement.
{"formula": "Cu2CdSnS4", "space_group": "I-42m", "property": "second-order optical susceptibility", "method": {"name": "r²SCAN perturbation theory to third order, for the electrons at low frequency with the ions held", "program": "The DFT code, with our own scripts for the figures over directions", "known_error": "The error of these figures isn't known, since our tests against measurement counted no such run."}, "notes": ["The response has local fields but no excitons, and keeps r²SCAN's own gap, which is about 0.3 eV on its k-mesh, though a mesh can miss the band edges.", "Where copper's 3d shell is filled, it lies too high in r²SCAN, which tends to make the gap far too narrow, so the electrons' response may be several times too large.", "A direction in square brackets is a lattice vector's.", "The values leave out spin–orbit coupling.", "The remaining notes are on the crystal's structure and ground state.", "The ground state's two gaps alone don't show whether spin–orbit coupling has inverted the bands.", "r²SCAN puts Cu's and Ag's filled d levels too high, so such a compound's gap is typically 0.6 to 1.1 eV too narrow, and can close."], "structure": {"cell": {"a": 5.583, "c": 10.879}, "sites": [["Cu", "4d", 0, 0.5, 0.25], ["Cd", "2a", 0, 0, 0], ["Sn", "2b", 0, 0, 0.5], ["S", "8i", 0.2415, 0.2415, 0.3603]], "relaxed_in": "r²SCAN", "starting_structure": "a calculated one from the Materials Project"}, "values": {"powder_d_pm_per_V": null, "largest_d_with_pump_and_harmonic_polarised_alike_pm_per_V": null}, "ground_state": {"method": "r²SCAN", "program": "dft", "energy_above_hull_meV_per_atom": 6, "magnetic_order": "none"}, "notes_on_the_results": {"notes": ["This run failed a check, so its figures are only in these notes, as calculated, and aren't given as values. In r²SCAN the gap is only 0.29 eV, which is too small for us to rely on a response of third order. In r²SCAN the least direct gap is only 0.29 eV, which is too small for us to rely on a response of third order.", "d = χ⁽²⁾/2 in pm/V, with x, y and z along a, b and c: d₁₄ = −99.4, and symmetry gives the rest.", "Kurtz and Perry's root mean square over orientations, as for a powder, is 84.0 pm/V. With the pump and its harmonic polarised alike, d reaches 115 pm/V, along [221].", "The electrons' refractive index at low frequency is 3.071 for light polarised across c and 3.308 along it. Miller's ratio, the powder's d over the cube of the mean susceptibility of 8.93, is 0.118 pm/V. The run bounds its own numerical error at 0.63 pm/V in an entry of d."]}, "run_times": {"this_property": ["r²SCAN DFPT Raman tensors and χ⁽²⁾ with their ground state (8 atoms, 4×4×4 k-mesh, 1,200-point k-mesh for the field's response in a reduced basis): 46 min on 16 vCPUs (AMD EPYC)."]}}